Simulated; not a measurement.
{"title": "First ligand exchange, on β-Si₃N₄(0001) with 6.0 NH₂ and 6.0 NH per nm²: P(NMe₂)₃ binds at N–H and loses NMe₂ as HNMe₂", "sort": "first ligand exchange", "process": "Steps of this sort occur in a precursor's half-cycle of atomic layer deposition. These molecules and this surface are one of many combinations that were calculated for comparison, and need not be a working process.", "equation": "N–H* + P(NMe₂)₃ → N–P(NMe₂)₂* + HNMe₂", "notation": "A star marks what is bound to the surface. NMe₂ is dimethylamido.", "surface": "β-Si₃N₄(0001) with 6.0 NH₂ and 6.0 NH per nm²", "molecules": ["P(NMe₂)₃, tris(dimethylamino)phosphine", "HNMe₂, dimethylamine"], "series": [{"series": "on several surfaces: P(NMe₂)₃ binds at X–H and loses NMe₂ as HNMe₂", "what_changes": "the surface", "here": "β-Si₃N₄(0001) with 6.0 NH₂ and 6.0 NH per nm²"}, {"series": "on β-Si₃N₄(0001) with 6.0 NH₂ and 6.0 NH per nm²: M(NMe₂)₃ binds at N–H and loses NMe₂ as HNMe₂", "what_changes": "the central atom M", "here": "P"}, {"series": "on β-Si₃N₄(0001) with 6.0 NH₂ and 6.0 NH per nm²: PL₃ binds at N–H and loses L as HL", "what_changes": "the ligand L", "here": "NMe₂"}], "method": {"slab": "The slab was cut from the bulk crystal, with five atomic planes. Its lowest layers are held at the bulk's places, and their cut bonds are capped with H. Its top was annealed with the learned potential PET-MAD-S 1.6, and r²SCAN+rVV10 then chose among several forms. The cell has r²SCAN+rVV10's own lattice constants. The crystal's own narrow channels run straight through the slab, to its held back. For this record DFT relaxed all but the 60 held atoms of the slab's 159 (Si₄₅N₆₉H₄₅), in a periodic cell of 13.16 by 13.16 Å at 120° (1.50 nm²) that is 27.5 Å high. Any DFT that went into making the slab beforehand, as for its lattice constants, was done in our DFT code, another plane-wave PAW code.", "dft": "Plane-wave PAW DFT in VASP 6.6.1, with a cutoff of 500 eV, the Γ point alone, Gaussian smearing of 0.01 eV and a dipole correction. Each gas is one molecule in a box, at the same cutoff. The PAW datasets are VASP's C_GW_new, H_GW, N_GW_new, P_h and Si, whose projectors are applied in real space on slabs. Structures were converged on r²SCAN+rVV10's own forces, to 0.03 eV/Å unless a doubt says otherwise, by our optimiser, in which a learned potential only chooses the next point. Each energy is then a single point from a fresh start, with its total moment held at a whole number. Where a closed shell on a slab had orbitals that polarise easily, or a narrow gap, a start with opposed moments was tried too, and a triplet if that won, if the gap was narrow or, in r²SCAN+rVV10, if one atom had filled and empty levels close together. A molecule with a small gap was tried at other total moments. Other methods began from r²SCAN+rVV10's moments, and on a slab kept an open shell's total. The lowest state is given, and that search can miss a lower one. The values in HSE06-D3(BJ), rev-vdW-DF2 and RPBE are such single points on r²SCAN+rVV10's structures, and not those methods' own minima or saddles. RPBE has no dispersion term, so can put a state that dispersion binds, as it does a large adsorbed molecule, far too high. Short launches in RPBE start each run, seed its spins, and print the charges of r²SCAN+rVV10's orbitals, which they then hold still. Their energies and forces, of which VASP can warn, aren't used.", "search": "Paths were searched with the potential PET-MAD (PET-MAD-S 1.6, learned from r²SCAN without spin), with D3(BJ) added. From 8 choices of reacting atoms it relaxed 224 poses with the bonds half made, tried to climb from 32 of them to saddles, and drove the bonds from 20 other starts, and found 25 paths, repeats included. The choices were of these sorts: at an NH₂ bonded to one Si, with that group's own hydrogen; at an NH bonded to two Si, with that group's own hydrogen; at an NH₂ bonded to one Si, whose proton is passed on by an NH bonded to two Si; at an NH bonded to two Si, whose proton is passed on by an NH₂ bonded to one Si. A second learned potential made 178 further searches for saddles and relaxed 200 poses of the adsorbed gas. 6 of the lowest paths were then tried in DFT. The record gives one that runs downhill from the gas if there is one, and otherwise the lowest, preferring those without side reactions. Each saddle has a negative curvature in DFT, and was followed down on both sides. A lower path, or another reaction altogether, may exist. Any barrier between the gas and the path's start wasn't searched for in DFT.", "clusters": "A value “on a cluster” is the slab's in HSE06-D3(BJ), plus the named method's less HSE06-D3(BJ)'s on C6H23N4PSi, which is cut from each structure around the reacting atoms, with H on its 3 cut bonds. A gas is its own cluster. Those runs are PySCF's, all-electron and scalar-relativistic (X2C), with density fitting and no counterpoise correction. The functionals are in x2c-TZVPPall with added diffuse functions, and the VV10 and rVV10 terms are evaluated on densities that were converged without them. Whatever the cluster leaves out, such as most of a molecule's binding by dispersion, stays the hybrid's. As a test of the cut, the change from r²SCAN+rVV10 to HSE06-D3(BJ) in the barrier differs by 0.04 eV between cluster and slab, or 2% of that value. In six other cases, ωB97M-V's values on a cluster lay a mean 0.07 eV (6%) from its values on the whole slab in our DFT code, mostly binding more, and 0.19 eV (25%) for one adsorption.", "zero_point_terms": "They are harmonic, from the vibrations of 16 atoms at and around the reacting bonds, with all the others held. Each is for r²SCAN+rVV10's own states, and needn't suit a method whose value is between others. None is given for a value whose free molecule isn't wholly among those atoms. DFT's are from central differences of 0.03 Å, which soften the turning of an X–H, so that a free H₂'s or HF's reads up to about 200i cm⁻¹. "}, "known_errors": ["This sort of step missed our check against measurements. Against 4 measured apparent activation energies, of silanes with silica's OH and of water with Al–CH₃, with zero-point terms added, r²SCAN+rVV10 was off by 0.27 eV on average (31% of their mean size), and too low in 2. On the same structures the error was 0.26 eV (30%) in HSE06-D3(BJ), 0.28 eV (33%) in rev-vdW-DF2, 0.48 eV (56%) in RPBE. Of 5 differences over 0.3 eV between those cases, r²SCAN+rVV10 had the right sign in 3, and was off by 0.45 eV (55%) on average. One reference was measured in supercritical CO₂, and one is our slope through two measured rates. No barrier of a metal precursor, or on a nitride, was checked. As a rough test of energies, one molecule's ligand exchanges in r²SCAN+rVV10 released this share of a whole cycle's measured heat, which includes the film's condensation: 72% for Al₂O₃. These checks, and any counts of repeated searches, are from calculations in our DFT code, another code. On our DFT code's structures for 81 cases, VASP's barriers and energies differed from that code's by a mean 0.016 eV in r²SCAN+rVV10 (1.4% of their mean size), by 0.009 eV or less in HSE06-D3(BJ) and RPBE (under 1%), and by 0.031 eV in rev-vdW-DF2 (3%). In the 38 quickest of 64 cases that were repeated whole, r²SCAN+rVV10's values differed by a median 0.013 eV (1%). But three of those searches ended with another path or site, and had values up to fourfold, or 1.5 eV, apart.", "In 97 random steps of this kind, searched with one potential, a second search with twice the tries found a path more than 0.1 eV lower, or one with no barrier, in 16, where barriers averaged 0.9 eV. Three slower ones hadn't ended, and neither search can find a mechanism that wasn't among its routes.", "In our DFT code, a finer k-mesh moved barriers and reaction energies by under 0.01 eV on average (under 1%), and by 0.17 eV at most.", "Energies are electronic ones, extrapolated to no smearing, with no zero-point, thermal or entropy terms and no spin–orbit coupling. They hold for this slab and coverage, and the slab's size wasn't varied for this case."], "reacting_bonds": {"site_and_mechanism": "at an NH₂ bonded to one Si, with that group's own hydrogen", "bonds_to_form": ["H137–N162", "P160–N134"], "bonds_to_break": ["N134–H137"], "bonds_free_to_break_or_stay": ["P160–N162"]}, "outcome": "One saddle was found on the path.", "values": [{"quantity": "barrier", "definition": "The energy of the saddle less that of the adsorbed complex. The path itself starts 0.04 eV above the latter, and no barrier between those two was calculated.", "eV": {"r²SCAN+rVV10": 1.91, "HSE06-D3(BJ)": 1.98, "rev-vdW-DF2": 1.76, "RPBE": 2.38, "ωB97M-V on a cluster": 2.02}, "agreement": "The slab's 3 methods with dispersion span 0.22 eV, or 12% of r²SCAN+rVV10's value.", "zero_point_term_to_add_eV": {"r²SCAN+rVV10": -0.01}}, {"quantity": "saddle's energy from the gas", "definition": "The energy of the saddle less that of the reactants apart. It's negative where the saddle lies below the gas's level.", "eV": {"r²SCAN+rVV10": 1.24, "HSE06-D3(BJ)": 1.29, "rev-vdW-DF2": 1.18, "RPBE": 2.65, "ωB97M-V on a cluster": 1.35}, "agreement": "The slab's 3 methods with dispersion agree on the sign, and span 0.11 eV, or 9% of r²SCAN+rVV10's value. RPBE, without dispersion, has the same sign as r²SCAN+rVV10."}, {"quantity": "reverse barrier", "definition": "The energy of the saddle less that of the path's end.", "eV": {"r²SCAN+rVV10": 2.16, "HSE06-D3(BJ)": 2.29, "rev-vdW-DF2": 1.97, "RPBE": 2.22, "ωB97M-V on a cluster": 2.33}, "agreement": "The slab's 3 methods with dispersion span 0.32 eV, or 15% of r²SCAN+rVV10's value.", "zero_point_term_to_add_eV": {"r²SCAN+rVV10": -0.02}}, {"quantity": "largest rise", "definition": "Each method's own largest rise from one state to a later one, between the reactants and the products, among the states that it calculated. In r²SCAN+rVV10 it's from the adsorbed complex to the saddle.", "eV": {"r²SCAN+rVV10": 1.91, "HSE06-D3(BJ)": 1.98, "rev-vdW-DF2": 1.76, "RPBE": 2.65, "ωB97M-V on a cluster": 2.02}, "agreement": "The slab's 3 methods with dispersion span 0.22 eV, or 12% of r²SCAN+rVV10's value.", "zero_point_term_to_add_eV": {"r²SCAN+rVV10": -0.01}}, {"quantity": "adsorption energy", "definition": "The energy of the adsorbed complex less that of the reactants apart. It's negative where the gas binds, before it reacts. Only places near the reacting sites were searched.", "eV": {"r²SCAN+rVV10": -0.67, "HSE06-D3(BJ)": -0.7, "rev-vdW-DF2": -0.58, "RPBE": 0.28, "ωB97M-V on a cluster": -0.67}, "agreement": "The slab's 3 methods with dispersion agree on the sign, and span 0.12 eV, or 18% of r²SCAN+rVV10's value. RPBE, without dispersion, has the opposite sign to r²SCAN+rVV10."}, {"quantity": "reaction energy", "definition": "The energy of the products apart less that of the reactants apart. It's negative where the step releases energy. The surface after was relaxed from this path's end, and may not be in its lowest form.", "eV": {"r²SCAN+rVV10": -0.49, "HSE06-D3(BJ)": -0.58, "rev-vdW-DF2": -0.4, "RPBE": 0.27, "ωB97M-V on a cluster": -0.56}, "agreement": "The slab's 3 methods with dispersion agree on the sign, and span 0.18 eV, or 37% of r²SCAN+rVV10's value. RPBE, without dispersion, has the opposite sign to r²SCAN+rVV10."}, {"quantity": "reaction energy before anything leaves", "definition": "The energy of the path's end less that of the reactants apart.", "eV": {"r²SCAN+rVV10": -0.92, "HSE06-D3(BJ)": -1.01, "rev-vdW-DF2": -0.79, "RPBE": 0.44, "ωB97M-V on a cluster": -0.98}, "agreement": "The slab's 3 methods with dispersion agree on the sign, and span 0.22 eV, or 24% of r²SCAN+rVV10's value. RPBE, without dispersion, has the opposite sign to r²SCAN+rVV10."}, {"quantity": "desorption energy of what leaves", "definition": "The energy of the products apart less that of the path's end. It includes the surface's relaxation afterwards, and no barrier to it was searched for.", "eV": {"r²SCAN+rVV10": 0.43, "HSE06-D3(BJ)": 0.42, "rev-vdW-DF2": 0.39, "RPBE": -0.17, "ωB97M-V on a cluster": 0.42}, "agreement": "The slab's 3 methods with dispersion agree on the sign, and span 0.04 eV, or 9% of r²SCAN+rVV10's value. RPBE, without dispersion, has the opposite sign to r²SCAN+rVV10.", "zero_point_term_to_add_eV": {"r²SCAN+rVV10": -0.03}}], "notes": ["A separate search over sites and conformers found no product of this equation alone that lies more than 0.05 eV below this path's.", "No rate is given, since the barrier or the vibrations that were calculated don't support one.", "HSE06-D3(BJ)'s exact exchange is on VASP's coarser grid (PRECFOCK = Fast). "], "states": {"about": "All of these are r²SCAN+rVV10's, unless a key names another method. An atom's number is its place in the cell, and a bonded neighbour is any atom within about 1.3 times the sum of the covalent radii, which at a saddle can be a mere contact. Energies count from the surface before the step, with any arriving gas far away. An imaginary wavenumber is from DFT's curvature along a direction that the optimiser's model gave, so its size is roughly a lower limit. Stiff vibrations are the harmonic ones above 1300 cm⁻¹, of the atoms around the reacting bonds alone. A slab's gap and edges are those of the whole thin slab at its k-points, surface states and underside included, so they aren't the material's own. Where a molecule has no bound empty level, its LUMO is a state of its box. The dipole is the whole cell's, and is positive where its positive end is on top. Bader's charges are from VASP's smooth valence density, in basins that critic2 found, and in tests lay up to 0.23 e from those of our DFT code (about 6% of Si's, and 10% of H's). Bader's charges are left out where their basins were doubtful, and on a slab with covalent bonds between like atoms, where their signs can mislead. Hirshfeld's are on another scale, and are usually several times smaller. ", "in_order": [{"state": "the surface before the step", "is": "a minimum", "lengths_Å": {"N134–H137": 1.01}, "stiff_vibrations_per_cm": [1526, 3502, 3602], "bonded_neighbours_Å": {"N134": "H140 1.01, H137 1.01, Si86 1.73", "H137": "N134 1.01"}, "bader_charges_e": {"N134": -1.65, "H137": 0.41}, "hirshfeld_charges_e": {"N134": -0.29, "H137": 0.1}, "gap_eV": {"r²SCAN+rVV10": 3.7, "HSE06-D3(BJ)": 4.14}, "band_edges_from_the_vacuum_eV": {"r²SCAN+rVV10": {"highest_filled": -4.24, "lowest_empty": -0.54}, "HSE06-D3(BJ)": {"highest_filled": -4.87, "lowest_empty": -0.73}}, "dipole_e_Å": 0.75}, {"state": "the arriving gas", "is": "a molecule of PC₆H₁₈N₃", "lengths_Å": {"P160–N162": 1.7}, "bonded_neighbours_Å": {"P160": "N162 1.70, N180 1.70, N171 1.74", "N162": "C161 1.45, C163 1.45, P160 1.70"}, "hirshfeld_charges_e": {"P160": 0.23, "N162": -0.14}, "homo_lumo_gap_eV": {"r²SCAN+rVV10": 4.5, "HSE06-D3(BJ)": 4.8}}, {"state": "the adsorbed complex", "is": "a minimum off the path, the lowest that was found with the gas whole, which may lie at another site", "energy_eV": -0.67, "lengths_Å": {"P160–N162": 1.69, "P160–H155": 2.75, "P160–H137": 2.8}, "bonded_neighbours_Å": {"H137": "N134 1.02", "H155": "N152 1.02", "P160": "N162 1.69, N180 1.70, N171 1.73", "N162": "C163 1.45, C161 1.45, P160 1.69"}, "bader_charges_e": {"H137": 0.43, "H155": 0.45, "P160": 2.04, "N162": -1.5, "sum over the atoms from the gas": 0.04}, "hirshfeld_charges_e": {"H137": 0.07, "H155": 0.07, "P160": 0.28, "N162": -0.13}, "gap_eV": {"r²SCAN+rVV10": 3.42, "HSE06-D3(BJ)": 3.8}, "dipole_e_Å": 1.01}, {"state": "the path's start", "is": "a minimum", "energy_eV": -0.63, "lengths_Å": {"H137–N162": 2.65, "P160–N134": 3.54, "N134–H137": 1.01, "P160–N162": 1.69}}, {"state": "the saddle", "is": "a saddle", "energy_eV": 1.24, "lengths_Å": {"H137–N162": 1.06, "P160–N134": 2.27, "N134–H137": 1.73, "P160–N162": 1.97}, "angles_deg": {"N134–H137–N162": 132, "P160–N162–H137": 88, "H137–N134–P160": 66, "N162–P160–N134": 74}, "bonded_neighbours_Å": {"N134": "H140 1.02, Si86 1.70, P160 2.27", "H137": "N162 1.06", "P160": "N171 1.73, N180 1.75, N162 1.97, N134 2.27", "N162": "H137 1.06, C163 1.47, C161 1.47, P160 1.97"}, "bader_charges_e": {"N134": -1.77, "H137": 0.53, "P160": 1.86, "N162": -1.28}, "hirshfeld_charges_e": {"N134": -0.36, "H137": 0.09, "P160": 0.31, "N162": -0.04}, "gap_eV": {"r²SCAN+rVV10": 3.25, "HSE06-D3(BJ)": 3.65}, "dipole_e_Å": 1.12}, {"state": "the path's end", "is": "a minimum", "energy_eV": -0.92, "lengths_Å": {"H137–N162": 1.02, "P160–N134": 1.69, "N134–H137": 6.43, "P160–N162": 6.12}, "bonded_neighbours_Å": {"N134": "H140 1.02, P160 1.69, Si86 1.74", "H137": "N162 1.02", "P160": "N134 1.69, N180 1.70, N171 1.75", "N162": "H137 1.02, C161 1.45, C163 1.45"}, "bader_charges_e": {"N134": -1.94, "H137": 0.43, "P160": 2.03, "N162": -1.15}, "hirshfeld_charges_e": {"N134": -0.27, "H137": 0.08, "P160": 0.26, "N162": -0.15}, "gap_eV": {"r²SCAN+rVV10": 3.72, "HSE06-D3(BJ)": 4.17}, "dipole_e_Å": 0.6}, {"state": "the surface after the step", "is": "a minimum", "lengths_Å": {"P160–N134": 1.68}, "stiff_vibrations_per_cm": [3360], "bonded_neighbours_Å": {"N134": "H140 1.02, P160 1.68, Si86 1.74", "P160": "N134 1.68, N180 1.70, N171 1.75"}, "bader_charges_e": {"N134": -1.95, "P160": 2.03}, "hirshfeld_charges_e": {"N134": -0.27, "P160": 0.26}, "gap_eV": {"r²SCAN+rVV10": 3.73, "HSE06-D3(BJ)": 4.16}, "band_edges_from_the_vacuum_eV": {"r²SCAN+rVV10": {"highest_filled": -4.35, "lowest_empty": -0.62}, "HSE06-D3(BJ)": {"highest_filled": -4.97, "lowest_empty": -0.81}}, "dipole_e_Å": 0.66}, {"state": "the leaving gas", "is": "a molecule of C₂H₇N", "lengths_Å": {"H137–N162": 1.01}, "bonded_neighbours_Å": {"H137": "N162 1.01", "N162": "H137 1.01, C163 1.45, C161 1.45"}, "bader_charges_e": {"H137": 0.4, "N162": -1.14}, "hirshfeld_charges_e": {"H137": 0.1, "N162": -0.17}, "homo_lumo_gap_eV": {"r²SCAN+rVV10": 5.13, "HSE06-D3(BJ)": 5.61}}]}, "structures": {"about": "Positions in Å of the reacting groups and the atoms that hold them, with the vacuum along +z. The slab is periodic in its plane, so two bonded atoms may be printed a cell apart. The minima and saddles are r²SCAN+rVV10's.", "the path's start": "Si86 1.54 9.81 13.01; N134 2.11 8.97 14.40; H137 2.10 9.52 15.25; H140 1.78 8.02 14.56; P160 2.71 10.85 17.34; C161 0.17 9.95 17.28; N162 1.50 9.76 17.82; C163 1.51 9.00 19.06; H164 -0.49 10.49 17.98; H165 -0.29 8.98 17.06; H166 0.21 10.52 16.35; H167 1.07 8.01 18.89; H168 0.94 9.49 19.85; H169 2.54 8.86 19.40; C170 4.14 8.56 17.10; N171 4.07 9.86 17.75; C172 5.36 10.55 17.63; H173 4.41 8.62 16.03; H174 4.91 7.95 17.60; H175 3.19 8.04 17.18; H176 5.34 11.50 18.17; H177 6.14 9.92 18.07; H178 5.64 10.75 16.58; C179 2.60 13.44 18.14; N180 2.94 12.07 18.48; C181 3.24 11.86 19.88; H182 2.40 13.51 17.07; H183 1.71 13.79 18.68; H184 3.43 14.11 18.38; H185 2.37 12.06 20.52; H186 3.57 10.84 20.04; H187 4.05 12.53 20.21", "the saddle": "Si86 1.54 9.79 13.07; N134 2.02 9.00 14.49; H137 0.75 8.83 15.65; H140 2.00 7.99 14.35; P160 2.40 10.08 16.45; C161 -0.40 10.15 16.83; N162 0.67 9.15 16.67; C163 0.53 8.05 17.62; H164 -0.22 10.70 17.76; H165 -1.37 9.66 16.86; H166 -0.38 10.85 15.98; H167 -0.31 7.41 17.32; H168 0.35 8.44 18.62; H169 1.45 7.46 17.64; C170 3.67 7.57 16.26; N171 3.45 8.82 16.98; C172 4.72 9.28 17.55; H173 4.27 7.69 15.35; H174 4.20 6.89 16.93; H175 2.73 7.09 15.98; H176 4.61 10.28 17.97; H177 5.04 8.60 18.34; H178 5.51 9.31 16.78; C179 2.22 12.29 18.05; N180 2.33 10.85 18.02; C181 2.34 10.25 19.34; H182 2.26 12.68 17.03; H183 1.28 12.63 18.51; H184 3.04 12.74 18.62; H185 1.40 10.42 19.88; H186 2.51 9.18 19.25; H187 3.15 10.67 19.96", "the path's end": "Si86 1.52 9.82 13.01; N134 2.01 8.97 14.45; H137 -2.80 4.89 15.71; H140 1.85 7.96 14.39; P160 1.88 9.65 15.99; C161 -3.02 5.86 17.47; N162 -2.21 5.13 16.51; C163 -1.64 3.92 17.07; H164 -2.38 6.24 18.28; H165 -3.82 5.25 17.94; H166 -3.48 6.72 16.99; H167 -2.38 3.26 17.56; H168 -0.89 4.18 17.82; H169 -1.15 3.35 16.28; C170 4.21 8.31 16.35; N171 2.85 8.47 16.84; C172 2.86 8.71 18.27; H173 4.82 9.22 16.46; H174 4.71 7.51 16.92; H175 4.22 8.02 15.30; H176 1.84 8.87 18.64; H177 3.27 7.84 18.79; H178 3.46 9.59 18.56; C179 -0.45 10.14 17.32; N180 0.36 9.19 16.59; C181 -0.01 7.81 16.80; H182 -0.06 11.15 17.19; H183 -1.49 10.13 16.96; H184 -0.47 9.92 18.40; H185 -1.06 7.63 16.55; H186 0.60 7.15 16.18; H187 0.13 7.50 17.85"}, "run_times": ["search for the step's paths with the learned potential PET-MAD and D3(BJ) (187 atoms): 9,085 s on 16 vCPUs (AMD EPYC).", "first guesses at the step's saddles with the learned potential PET-MAD and D3(BJ) (187 atoms): 934 s on 16 vCPUs (AMD EPYC).", "searches for saddles and their ends with a learned potential, and not DFT, 3 runs (187 atoms): 43 to 404 s each on one shared H100.", "relaxations with a learned potential, and not DFT, 2 runs (177 to 187 atoms): 33 to 62 s each on one shared H100.", "checks of the proposed structures with the learned potential PET-MAD and D3(BJ), 2 runs (187 atoms): 116 to 402 s each on 8 vCPUs (AMD EPYC).", "search for the lowest product with the learned potential PET-MAD and D3(BJ) (187 atoms): 755 s on 16 vCPUs (Intel Xeon).", "single points of a molecule or a capped cluster in HSE06-D3(BJ), ωB97M-V, r²SCAN+rVV10, in a triple-zeta basis, in PySCF, 4 runs (7 to 28 atoms): 25 to 253 s each on 8 vCPUs (AMD EPYC).", "single points of a molecule or a capped cluster in HSE06-D3(BJ), ωB97M-V, r²SCAN+rVV10, in a triple-zeta basis, in PySCF, 3 runs (35 atoms): 231 to 234 s each on 16 vCPUs (AMD EPYC, Intel Xeon)."]}